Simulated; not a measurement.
{"formula": "MgRh2IrO6", "space_group": "R3", "property": "altermagnetism and spin splitting", "method": {"name": "r²SCAN", "program": "our DFT code", "known_error": "Its classing of a given order agreed with a second analysis for all 137 antiferromagnets in our tests, so it is as sure as the calculated order and structure."}, "notes": ["The values leave out spin–orbit coupling.", "The remaining notes are on the crystal's structure and ground state.", "With spin–orbit coupling a gap in r²SCAN is usually too narrow, so it needn't be nearer the real one than the gap without.", "The magnetic orders were compared without spin–orbit coupling, which is strong on Ir, and can change which is lowest.", "r²SCAN can choose the wrong magnetic order, or give one to a crystal that really has none."], "caution": "The crystal's structure or ground state is in some doubt; see the notes after the results.", "structure": {"cell": {"a": 5.166, "c": 13.683}, "sites": [["Mg", "3a", 0, 0, 0], ["Rh", "3a", 0, 0, 0.2], ["Rh", "3a", 0, 0, 0.7048], ["Ir", "3a", 0, 0, 0.511], ["O", "9b", 0.0069, 0.3135, 0.1061], ["O", "9b", 0.0289, 0.6674, 0.2701]], "relaxed_in": "r²SCAN", "starting_structure": "a calculated one from the Alexandria database"}, "values": {"is_altermagnet": false, "largest_spin_moment_within_a_sphere_μB": 0.39}, "ground_state": {"method": "r²SCAN", "program": "our DFT code", "energy_above_hull_meV_per_atom": 65, "magnetic_order": "antiferromagnetic"}, "repeats": [{"of": "an analysis of altermagnetism", "report": ["VASP calculated it again in r²SCAN, from its magnetic order and with no atom moved. The largest moment in an atom's sphere is 0.40 μB, where it was 0.39.", "Spin symmetry: it isn't an altermagnet, since a translation takes one spin's atoms to the other's, which makes the two spins' bands the same at every k-point. None of the orders that the ground state searched is one.", "VASP made no search of its own for magnetic orders."], "run_times": {"this_calculation": ["VASP, r²SCAN single point (20 atoms, 32 k-points, spin-polarised, light settings): 6.3 min on 4 vCPUs (AMD EPYC).", "VASP, r²SCAN single point (20 atoms, 108 k-points, spin-polarised): 8.2 min on 16 vCPUs (AMD EPYC).", "Together these used 2.6 vCPU-hours."]}}], "notes_on_the_results": {"notes": ["In the calculated order, spins are parallel out to 5.17 Å, and opposed in all of the Ir–Ir pairs at 5.45 Å and in all at 7.51 Å. The real crystal's pattern can be another.", "It isn't an altermagnet, since a translation takes one spin's atoms to the other's, which makes the two spins' bands the same at every k-point. None of the orders that were searched is one.", "The remaining notes are on the crystal's structure and ground state.", "Without a U, the gap in r²SCAN of a compound with moments on an open d shell can be several times too narrow."]}}